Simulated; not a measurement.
{"formula": "Y2TaB6", "space_group": "P6/mmm", "property": "electric field gradients and quadrupole couplings", "method": {"name": "r²SCAN", "program": "dft", "known_error": "In our tests on 74 crystals, 83 quadrupole couplings of various elements lay typically 10% from the measured ones, and within 25% four times in five, though small ones can be far off."}, "notes": ["The gradients are for atoms at rest. Vzz is the tensor's principal value of largest size. A coupling is the size of eQVzz/h, for the isotope's tabulated quadrupole moment Q (Stone, IAEA, INDC(NDS)-0833, 2021).", "Spin–orbit coupling is left out, which can move the gradients at and beside Ta. In our tests it moved some heavy elements' by next to nothing, and Bi's in Bi₂Se₃ by over half."], "caution": "Some of these results are doubtful; see the notes after them.", "structure": {"cell": {"a": 5.583, "c": 3.635}, "sites": [["Y", "2c", "1/3", "2/3", 0], ["Ta", "1a", 0, 0, 0], ["B", "6k", 0.3183, 0, 0.5]], "relaxed_in": "r²SCAN", "starting_structure": "a guess, made by putting other elements into a known structure and scaling its cell"}, "values": {"sites": {"Y": {"Vzz_1e21_V_per_m2": -0.15, "asymmetry": 0.0}, "Ta": {"Vzz_1e21_V_per_m2": 15.3, "asymmetry": 0.0, "isotope": "181Ta", "quadrupole_coupling_size_MHz": 1170, "highest_NQR_line_MHz": 251}, "B": {"Vzz_1e21_V_per_m2": -0.72, "asymmetry": 0.06, "Vzz_axis": "at right angles to c", "isotope": "11B", "quadrupole_coupling_size_MHz": 0.703, "highest_NQR_line_MHz": 0.352}}}, "ground_state": {"method": "r²SCAN", "program": "dft", "energy_above_hull_meV_per_atom": 24, "magnetic_order": "none"}, "notes_on_the_results": {"notes": ["Among the atoms of B, Vzz lies along 3 different directions.", "By Löwdin's projections, B's p orbital along the axis of Vzz holds 0.88 electrons, and the two across it 0.85 each on average. These counts move charge from anions to cations, so they compare only between sites with like neighbours, and to about 0.03 electron. In our tests an imbalance of under 0.2 electron followed the gradient poorly.", "At Y and Ta, a coarser mesh of k-points may change the gradient by up to a quarter, or by 0.04 × 10²¹ V/m² where it is small."]}, "run_times": {"this_property": ["r²SCAN single point with electric field gradients (9 atoms, 5,175 k-points): 8 s on 16 vCPUs (AMD EPYC).", "r²SCAN single point with electric field gradients (9 atoms, 2,592 k-points): 12 s on 4 vCPUs (AMD EPYC).", "r²SCAN single point (9 atoms, 1,134 k-points): 10 s on 4 vCPUs (AMD EPYC).", "Together these used 3.6 vCPU-minutes."]}}